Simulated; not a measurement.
{"step": "HCl* → Cl* + H*", "covered_by": "O*, 12 in the cell, or 10.4 a nm²", "face": "NiSi₂(111)", "about": "Part of a network of reactions for the thermal atomic layer deposition of NiSi2 on itself. The slab was cut from the crystal at rev-vdW-DF2's lattice (a = 5.437 Å), and is 10.9 Å thick, with its lowest 50% of atoms held and Si outermost. In rev-vdW-DF2 it had the lowest surface energy of 18 endings of 9 low-index faces that aren't polar, each in its smallest cell, at chemical potentials midway between those of the film's equilibria with its two neighbouring solids. In rev-vdW-DF2's tests of this slab with Cl, CO and an adatom, a finer k-mesh than the energies' moved an energy of adsorption by up to 0.02 eV (2.5%), a wider cell (where the site was the same) by 0.009 eV (1.1%), and more held layers by 0.01 eV (1.2%), where the percentages are of those energies' mean size.", "method": "Plane-wave PAW DFT in our DFT code. rev-vdW-DF2 made the structures and vibrations, from starts that learned potentials proposed, and r²SCAN+rVV10, optB88-vdW and RPBE are single points on those structures. optB88-vdW is close kin to rev-vdW-DF2, so their agreement shows little. RPBE has no dispersion, so it binds large fragments too weakly, to the slab and to each other. A star marks what is adsorbed. Energies are electronic, with no zero-point energy unless they say so. PET-MAD ran with D3 dispersion. The slab is Ni36Si72, with its lowest 54 atoms held, in a cell of 1.15 nm² by 27.5 Å, with a dipole correction. Its k-mesh is 2×2 shifted for structures and 3×3 shifted for energies, which are extrapolated from a Gaussian smearing of 0.2 eV. Each energy had a search for lower electronic states. rev-vdW-DF2's also tested for a magnet, and the other methods have spin only where it found one. In a bond or a structure the slab's atoms are marked (s) and the layer's (l), and z is from the slab's highest atom under the layer alone. Atoms count as bonded within 1.22 times the sum of their covalent radii plus 0.1 Å, and hollows of different stacking aren't told apart. The layer's copies are spectators, and whatever the equation names is added to them. Every structure has that same count, which stay whole on the slab but are arranged anew, and its energy is taken against the layer alone, as its own search arranged it, which needn't be the lowest way. What is added can squeeze the spectators into the rest of a small cell, which can cost more than on a wide face at this coverage. Only a metal atom that is added, bare or in a complex, may bond to spectators, and not if one of its ligands is their like. Any other bond to one counts as another species, and so as another step. Whether such a layer would form, or last at a process's temperature, isn't tested here. Each reactant and product is at its lowest found, in a cell of its own with the whole layer.", "the_layer_alone_in_rev-vdW-DF2": {"copies_by_their_bonds": {"O to 2 Si": 5, "O to 1 Ni and 1 Si": 5, "O to 1 Ni and 2 Si": 2}, "copies_under_a_slab_atom": 1, "it_rebuilds_the_face": "It moves atoms of the slab by up to about 1.6 Å."}, "search": "The learned potential PET-MAD began 18 scans and 40 guesses with the bonds half made, tried tops in 112 further arrangements of the spectators, and refined the lowest.", "known_errors": ["Against 15 barriers of small molecules on Ru, Rh, Ir and NiAl, derived from measurements (three are those of functionals that match molecular beams, one of them RPBE), the mean absolute error was 0.41 eV (46% of the mean size) in rev-vdW-DF2, 0.50 (55%) in r²SCAN+rVV10, 0.35 (39%) in optB88-vdW and 0.16 (18%) in RPBE. On average rev-vdW-DF2 put the 7 from the gas 0.56 eV (77%) too low, the 5 splittings on the surface 0.29 eV (31%) too low and the 3 recombinations 0.28 eV (22%) too high. In rev-vdW-DF2, 29 differences between them of over 0.2 eV (0.87 on average) were 58% off, and 86% had the right sign. So rev-vdW-DF2 missed our pass mark (0.2 eV and 25%, with differences under 50% off and 85% right in sign). RPBE met it. Trends between faces are barely tested. No measured case had a halogen, a precursor or a large ligand, or was on Mo or a silicide.", "That check is of clean faces. Among spectators only two values were checked, water's binding among O on Ru and CO's barrier to burning among O on Rh (with 0.44 of a layer, against the measured 0.5), and the mean absolute error was 0.18 eV (20% of the mean size) in rev-vdW-DF2, 0.33 (37%) in r²SCAN+rVV10, 0.18 (21%) in optB88-vdW and 0.27 (30%) in RPBE. These are too few for a pass.", "A lower arrangement may exist. A fragment that is no step's reactant has seldom had such a start.", "Of 161 random states and tops on covered faces, a search twice as long from another seed found one lower by over 0.1 eV for 29 (18%), by 1.12 eV at most, and only a higher one for 25. It found one for 1 of the 2 that had none.", "In 14 random cases with no spin in the narrower cells, VASP's r²SCAN+rVV10 gave the saddles' heights over their two ends within 0.008 eV of this program's on average (1.0% of their mean size), and 0.04 eV at worst."], "outcome": "Its barrier is unknown, which doesn't show that the step is slow. At the top that was found, a spectator had reacted or been pushed off, or an atom of the slab had left its site. That may mean that the layer leaves it no room or reacts with it, or only that the search failed.", "notes": ["HCl* has no energy on this layer, as no state was found in which both stay whole, with no bond between them that would count as another species."], "run_times": ["a search for a fragment's layers with the learned potential PET-MAD (126 atoms): 10,019 s on 16 vCPUs (AMD EPYC).", "anneals by molecular dynamics, and relaxations with a learned potential, and not DFT (120 atoms): 49 s on one shared H100.", "relaxations with a learned potential, and not DFT (120 atoms): 3 s on one shared H100.", "rev-vdW-DF2 relaxation of a slab in our DFT code, 2 runs (120 atoms): 119 to 208 s each on 16 vCPUs (AMD EPYC).", "rev-vdW-DF2 single point on a slab in our DFT code, with a search for lower electronic states, 3 runs (120 to 122 atoms): 119 to 464 s each on 16 vCPUs (AMD EPYC, Intel Xeon).", "a search for a fragment's poses with the learned potential PET-MAD (110 atoms): 308 s on 16 vCPUs (AMD EPYC).", "a search for a step's saddles with the learned potential PET-MAD, 2 runs (110 to 122 atoms): 1,335 to 2,760 s each on 16 vCPUs (AMD EPYC).", "a search for a fragment's poses among spectators with the learned potential PET-MAD (122 atoms): 2,089 s on 16 vCPUs (AMD EPYC).", "rev-vdW-DF2 search for a saddle and its ends in our DFT code, with the learned potential PET-MAD choosing the steps (122 atoms): 5,466 s on 16 vCPUs (Intel Xeon).", "r²SCAN+rVV10 single point on a slab in our DFT code, with a search for lower electronic states, 2 runs (120 to 122 atoms): 195 to 246 s each on 16 vCPUs (AMD EPYC).", "optB88-vdW single point on a slab in our DFT code, with a search for lower electronic states, 2 runs (120 to 122 atoms): 103 to 181 s each on 16 vCPUs (AMD EPYC, Intel Xeon).", "RPBE single point on a slab in our DFT code, with a search for lower electronic states, 2 runs (120 to 122 atoms): 65 to 69 s each on 16 vCPUs (AMD EPYC).", "rev-vdW-DF2 force constants of an adsorbate by finite differences in our DFT code (122 atoms): 193 s on 16 vCPUs (AMD EPYC)."]}